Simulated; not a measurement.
{"formula": "Sb2Te3", "space_group": "C2/m", "property": "Mössbauer parameters", "of": {"nucleus": "121Sb"}, "method": {"name": "r²SCAN+rVV10", "program": "dft", "known_error": "In our tests its isomer shifts missed 16 measured ones by 0.5 mm/s on average, and its quadrupole couplings missed 83 measured ones of various elements, three of them Sb's, by 10% in the median."}, "notes": ["The parameters are for atoms at rest. Velocities are for the γ ray of 37.13 keV. The coupling is eQVzz, for the ground level's tabulated quadrupole moment Q of −543 mb (Stone, IAEA, INDC(NDS)-0833, 2021). A site's number counts its element's sites in the structure's order.", "The isomer shift is against InSb, from the density at the nucleus by a straight line that is fitted to the measured shifts of 16 sites. In our tests that line put InSb itself at +0.47 mm/s, and not at zero. How well it ranks similar crystals hasn't been tested.", "Spin–orbit coupling is left out, which can move the gradients at and beside Sb and Te. In our tests it moved some heavy elements' by next to nothing, and Bi's in Bi₂Se₃ by over half."], "caution": "The crystal's structure or ground state is in some doubt; see the notes after the results.", "structure": {"cell": {"a": 23.484, "b": 4.287, "c": 6.31, "beta": 90.14}, "sites": [["Sb", "4i", 0.0019, 0, 0.25], ["Sb", "4i", 0.2037, 0, 0.2498], ["Te", "4i", 0.2059, 0, 0.7501], ["Te", "4i", 0.395, 0, 0.7491], ["Te", "4i", 0.4146, 0, 0.2492]], "relaxed_in": "r²SCAN+rVV10", "starting_structure": "a calculated one from the Alexandria database"}, "values": {"sites": {"Sb1": {"isomer_shift_mm_per_s": -4.61, "quadrupole_coupling_mm_per_s": 8.87, "Vzz_1e21_V_per_m2": -20.2, "asymmetry": 0.07, "Vzz_axis": "along c (towards a neighbouring Sb)"}, "Sb2": {"isomer_shift_mm_per_s": -5.6, "quadrupole_coupling_mm_per_s": 6.31, "Vzz_1e21_V_per_m2": -14.4, "asymmetry": 0.17, "Vzz_axis": "along c (towards a neighbouring Te)"}}, "mean_isomer_shift_mm_per_s": -5.11}, "ground_state": {"method": "r²SCAN+rVV10", "program": "dft", "energy_above_hull_meV_per_atom": 78, "magnetic_order": "none"}, "notes_on_the_results": {"notes": ["By Löwdin's projections, Sb1's valence shell holds 1.88 s and 2.97 p electrons, of which the p orbital along the axis of Vzz holds 1.11 electrons, and the two across it 0.93 each on average; Sb2's valence shell holds 1.92 s and 2.86 p electrons, of which the p orbital along the axis of Vzz holds 1.05 electrons, and the two across it 0.91 each on average. These counts move charge from anions to cations, so they compare only between sites with like neighbours, and to about 0.03 electron. In our tests an imbalance of under 0.2 electron followed the gradient poorly. In a few test crystals an s electron was worth about −19 mm/s of shift, and a p electron +1.", "The remaining notes are on the crystal's structure and ground state.", "The crystal's structure is within 0.1 Å of space group Cmcm.", "Started from a learned potential's guess instead, DFT relaxes the crystal into another form, with space group C2/m and 32.12 Å³ per atom, which is 7 meV per atom lower.", "The crystal lies 78 meV per atom above another structure of this formula, a measured one (COD 9007590) in space group R-3m, whose strongest bonds, judged by their lengths, form layers."]}, "run_times": {"this_property": ["r²SCAN+rVV10 single point with electric field gradients, 2 runs (10 atoms): 29 s (630 k-points) and 43 s (1,280 k-points) on 16 vCPUs (AMD EPYC).", "r²SCAN+rVV10 single point (10 atoms, 336 k-points): 23 s on 16 vCPUs (AMD EPYC).", "Together these used 25 vCPU-minutes."]}}